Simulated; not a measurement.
{"material": "amorphous Ca₅₅Al₄₅", "nominal_atomic_percent": {"Al": 45.0, "Ca": 55.0}, "how_its_cells_were_made": "The learned potential PET-MAD-S 1.6 cooled 6 melts of about 100 atoms (starting temperature 1400 to 1600 K) at 16 to 18 K/ps, with its pressure corrected to DFT's, to 45% of their starting temperature, and then to 300 K in a few ps. VASP, in r²SCAN at one k-point, without spin, then relaxed each glass's atoms and volume at 0 K. So fast a quench leaves more disorder than a real glass has, and the composition may really crystallise or unmix.", "cells": 6, "density": {"method": "The volume that VASP's r²SCAN gave after the learned potential's quench.", "known_error": "Against 31 measured amorphous metals it was 3% high on average, and its root-mean-square error in a change was 9%.", "g_per_cm3": 1.95}, "resistivity": {"method": "Calculated by the Kubo–Greenwood formula, in r²SCAN without spin, by our plane-wave PAW DFT code, at 500 eV on a shifted 3×3×3 mesh. The formula's delta function is broadened to a half-width of 0.1 eV at 1/e of its height. The cells' conductivities are averaged over the axes and then over the cells. The structure is VASP's relaxed one, with no thermal motion, so the temperature enters only by the Fermi function. Spin–orbit coupling, localisation beyond the cell, and a real sample's impurities, voids and surfaces are left out.", "known_error": "It narrowly missed our bar on 93 measured amorphous metals with under 40% of Mn, Fe and Co. It was about 10% low on average, and the root-mean-square error of the logarithm was 26% (32% among films), against 53% for one constant. By a split made afterwards, the 71 that are based on transition metals give 21% against 28%, with 83% of clearly different pairs in the right order, where our bar is 85%. All ten that measure over 300 µΩ cm came out at 0.4 to 0.7 of that. Only one of the 93 held nitrogen, and none was a boride or phosphide of an early transition metal.", "numerical_tests": "In tests on other cells, a 4×4×4 mesh moved seven resistivities by −2 to +7%. In PBEsol, 200 atoms moved three glasses' by about 1%, and raised a better conductor's by 19%. Our own sum on VASP's matrix elements agreed within 3% in three cells, in r²SCAN and PBEsol.", "cautions": ["Some of these results are doubtful; see the notes after them."], "at_300_k_microohm_cm": 252.0, "its_standard_error_over_the_cells": 10.0, "by_cell_microohm_cm": {"1": 252.0, "2": 218.0, "3": 245.0, "4": 267.0, "5": 230.0, "6": 319.0}, "at_other_broadenings_microohm_cm": {"0.05 eV": 265.0, "0.2 eV": 242.0, "0.4 eV": 225.0}, "notes_on_the_results": {"cautions": ["In cells 5 and 6, the program found no broadening at which the conductivity is level at 300 K.", "The ten checked alloys that were calculated at over 200 µΩ cm came out at 0.5 to 1.4 of their measured values, and mostly too low."]}}, "thermal_conductivity": {"method": "The electrons' part is from the same Kubo–Greenwood sums, in r²SCAN without spin, by our plane-wave PAW DFT code. The vibrations' part is by the harmonic theory of Allen and Feldman, in r²SCAN without spin, by our plane-wave PAW DFT code. That relaxed the atoms of cells 1 and 2 again, and found the force constants by perturbation theory, at 500 eV and Γ with the levels smeared by 0.2 eV. They were interpolated to 4×4×4 wavevectors, and the theory's delta function was given a standard deviation of 0.5 to 0.52 meV. The structure is frozen at every temperature. Anharmonicity and the long free paths of sound waves are left out.", "known_error": "It failed our check on 17 totals from laboratories, with a root-mean-square error of the logarithm of 44%, against 42% for a guess from one resistivity for all. Without one paper's three Fe–Sn films, whose values are indirect, those are 27 and 39%. By a split made afterwards, the seven non-magnetic ones, all bulk glasses of Zr or Pd, give 9 and 15%, but are too few to judge by. The electrons' part has the resistivity's error. In five non-magnetic glasses the vibrations' part was 0.4 to 0.8 of what the measured total leaves after the Wiedemann–Franz law. Only room temperature was compared.", "total_at_300_k_w_per_m_k": 3.35, "electrons_part_at_300_k_w_per_m_k": 2.9, "their_lorenz_number_v2_per_k2": 2.43e-08, "vibrations_part_at_300_k_w_per_m_k": 0.45, "total_by_temperature_w_per_m_k": {"100 K": 1.34, "150 K": 1.87, "200 K": 2.38, "250 K": 2.87, "300 K": 3.35, "400 K": 4.33, "500 K": 5.33, "600 K": 6.36}}, "thermopower": {"method": "The same Kubo–Greenwood sums, in r²SCAN without spin, by our plane-wave PAW DFT code.", "known_error": "It isn't converged in the mesh or the broadening, and halving or doubling that flipped its sign in about a third of 270 alloys. In three papers' nine glasses, eight of them based on Ca or Ga, its sign was right, and its root-mean-square error was 4 µV/K, against 6 for guessing zero. It didn't follow their changes with composition.", "at_300_k_microvolt_per_k": 3.5, "its_standard_error_over_the_cells": 2.0, "at_other_broadenings_microvolt_per_k": {"0.05 eV": 4.8, "0.2 eV": 1.5}}, "density_of_states": {"method": "Our sums over the same levels, in r²SCAN without spin, by our plane-wave PAW DFT code, each broadened by exp(−x²/s²) with s = 0.15 eV, and counting both spins.", "known_error": "It wasn't checked against measurements. A measured Sommerfeld coefficient is larger than the bare one, by the electrons' coupling to vibrations and spins.", "at_the_fermi_level_per_ev_and_atom": 0.57, "bare_sommerfeld_coefficient_mj_per_k2_and_mole_of_atoms": 1.3, "by_depth_below_the_fermi_level_per_ev_and_atom": {"0.5 eV": 0.62, "1 eV": 0.62, "1.5 eV": 0.55, "2 eV": 0.46, "2.5 eV": 0.39, "3 eV": 0.27, "3.5 eV": 0.19, "4 eV": 0.22, "4.5 eV": 0.23, "5 eV": 0.21, "5.5 eV": 0.17, "6 eV": 0.17, "6.5 eV": 0.17, "7 eV": 0.15, "7.5 eV": 0.09, "8 eV": 0.12}}, "thermodynamics": {"method": "Our harmonic sums over the modes of cells 1 and 2, in r²SCAN without spin, by our plane-wave PAW DFT code, at constant volume and with no part for electrons or spins.", "known_error": "They weren't checked against measurements. They leave out anharmonicity, expansion, the glass transition and the configurational entropy.", "heat_capacity_j_per_g_k": {"100 K": 0.475, "150 K": 0.59, "200 K": 0.644, "250 K": 0.672, "300 K": 0.689, "400 K": 0.706, "500 K": 0.714, "600 K": 0.719}, "vibrational_entropy_at_300_k_j_per_k_and_mole_of_atoms": 35.1, "zero_point_energy_mev_per_atom": 29.9}, "run_times": ["r²SCAN ground state and Kubo–Greenwood sums in our DFT code, 6 runs (98 to 102 atoms): 239 to 296 s each on 16 vCPUs (AMD EPYC).", "r²SCAN relaxation, perturbation theory and Allen–Feldman sums in our DFT code, 2 runs (98 to 102 atoms): 2,167 to 2,231 s each on 16 vCPUs (AMD EPYC)."]}